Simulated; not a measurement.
{"formula": "SrCaZnP2", "space_group": "Cmc2_1", "property": "Seebeck coefficient against doping and temperature", "of": {"carriers": "electrons"}, "method": {"name": "Boltzmann equation at a constant relaxation time, on HSE06's bands with spin–orbit coupling, as our own script fitted them to its levels and r²SCAN's", "program": "The DFT code and BoltzTraP2 26.3.1", "known_error": "In our tests on 16 doped crystals with gaps under 1 eV in r²SCAN, it missed 66 measured coefficients by 20 μV/K in the median, and nine in ten by under 70. Our checks add no k-points between the lines that a note describes, so a value can occasionally be off by several times what they show, above all where many bands cross near an edge, as in a supercell."}, "notes": ["Each mass is that of one parabolic band with as many electrons and the same conductivity or Seebeck coefficient. Those are of the electrons alone, and count the undoped crystal's own among them.", "While one sign of carrier conducts, the coefficient depends on how the relaxation time changes with energy, and not on its length. The second set of values has scattering in proportion to the density of states, which in doped crystals missed measurements by more, nearly always falling short, and sometimes had the wrong sign.", "The highest power factor is sought among the dopings of 10¹⁷ to 10²¹ per cm³ that give the coefficient the carriers' own sign, and leave the Fermi level within 0.5 eV of the gap.", "Doping only moves the Fermi level in the static crystal's bands, which is crude at 10²¹ per cm³. Phonon drag and polarons are left out, and whether the crystal can be so doped or so heated isn't calculated."], "caution": "Some of these results are doubtful; see the notes after them.", "structure": {"cell": {"a": 4.075, "b": 16.369, "c": 7.348}, "sites": [["Sr", "4a", 0, 0.0315, 0], ["Ca", "4a", 0, 0.2065, 0.33], ["Zn", "4a", 0, 0.3789, 0.1061], ["P", "4a", 0, 0.171, 0.7285], ["P", "4a", 0, 0.4235, 0.7988]], "relaxed_in": "r²SCAN", "starting_structure": "a calculated one, made by putting other elements into a structure from the Materials Project or the Crystallography Open Database and relaxing it with the learned potential PET-OMat"}, "values": {"net_doping_per_cm3": [1e+18, 1e+19, 1e+20, 1e+21], "seebeck_coefficient_microvolt_per_K": {"300 K": [-506, -308, -116, -14], "600 K": [-568, -369, -173, -31], "900 K": [-558, -405, -208, -51]}, "seebeck_coefficient_with_scattering_by_density_of_states_microvolt_per_K": {"300 K": [-494, -298, -111, -7], "600 K": [-559, -361, -165, -11], "900 K": [-534, -394, -197, -18]}, "seebeck_coefficient_by_axis_microvolt_per_K": {"a": {"300 K": [-506, -308, -116, -14], "600 K": [-568, -369, -173, -33], "900 K": [-529, -404, -208, -56]}, "b": {"300 K": [-499, -301, -112, -5], "600 K": [-561, -363, -166, -14], "900 K": [-446, -394, -198, -37]}, "c": {"300 K": [-507, -309, -116, -13], "600 K": [-568, -370, -173, -30], "900 K": [-591, -405, -208, -48]}}, "conductivity_over_relaxation_time_1e18_per_ohm_m_s": {"300 K": [0.05, 0.5, 4.9, 37], "600 K": [0.048, 0.48, 4.7, 37], "900 K": [0.049, 0.46, 4.5, 36]}, "conductivity_over_relaxation_time_by_axis_1e18_per_ohm_m_s": {"a": {"300 K": [0.069, 0.69, 6.7, 51], "600 K": [0.066, 0.66, 6.5, 51], "900 K": [0.069, 0.64, 6.3, 51]}, "b": {"300 K": [0.0045, 0.044, 0.42, 2.4], "600 K": [0.0041, 0.041, 0.39, 2.3], "900 K": [0.0043, 0.038, 0.36, 2.3]}, "c": {"300 K": [0.076, 0.76, 7.5, 57], "600 K": [0.074, 0.73, 7.2, 57], "900 K": [0.073, 0.71, 7.0, 56]}}, "undoped_seebeck_coefficient_microvolt_per_K": {"600 K": 74, "900 K": 19}, "undoped_seebeck_coefficient_with_scattering_by_density_of_states_microvolt_per_K": {"600 K": 324, "900 K": 97}, "undoped_seebeck_coefficient_by_axis_microvolt_per_K": {"a": {"600 K": 327, "900 K": 208}, "b": {"600 K": 635, "900 K": 425}, "c": {"600 K": -608, "900 K": -448}}, "undoped_conductivity_over_relaxation_time_1e18_per_ohm_m_s": {"600 K": 0.0004, "900 K": 0.016}, "undoped_conductivity_over_relaxation_time_by_axis_1e18_per_ohm_m_s": {"a": {"600 K": 0.00076, "900 K": 0.031}, "b": {"600 K": 8.8e-05, "900 K": 0.0032}, "c": {"600 K": 0.00035, "900 K": 0.015}}, "undoped_carriers_of_each_sign_per_cm3": {"600 K": 3800000000000000.0, "900 K": 1.7e+17}, "fermi_level_above_the_conduction_band_bottom_eV": {"300 K": [-0.09, -0.03, 0.06, 0.45], "600 K": [-0.23, -0.11, 0.03, 0.45], "900 K": [-0.38, -0.2, 0.0, 0.44]}, "conductivity_mass_in_electron_masses": {"300 K": [0.56, 0.57, 0.58, 0.76], "600 K": [0.59, 0.59, 0.6, 0.77], "900 K": [0.61, 0.61, 0.62, 0.77]}, "seebeck_mass_in_electron_masses": {"300 K": [1.1, 1.1, 0.93, 0.45], "600 K": [0.89, 0.88, 0.81, 0.51], "900 K": [0.78, 0.78, 0.74, 0.58]}, "highest_power_factor_over_relaxation_time_1e10_W_per_m_K2_s": {"300 K": 7.3, "600 K": 14, "900 K": 20}, "doping_at_that_power_factor_per_cm3": {"300 K": 5e+19, "600 K": 1e+20, "900 K": 2e+20}, "seebeck_coefficient_at_that_power_factor_microvolt_per_K": {"300 K": -168, "600 K": -170, "900 K": -172}, "gap_of_these_bands_eV": 0.99}, "ground_state": {"method": "r²SCAN", "program": "dft", "energy_above_hull_meV_per_atom": 62, "magnetic_order": "none"}, "notes_on_the_results": {"notes": ["The bands are r²SCAN's, corrected by a fit to HSE06's own levels at 42 k-points. Near the edges the fit misses a point that is left out of it by about 2 meV, on average.", "The bands have a gap of 0.99 eV, against a gap of 0.61 eV in r²SCAN with spin–orbit coupling.", "Within 0.3 eV of their bottom, the conduction bands have minima at a point near k = (0.47, 0.99, 0) (2 valleys, in one spin–orbit branch) and at the zone-boundary point k = (0.5, 0.5, 0) (one valley, in one spin–orbit branch, 0.01 eV higher). Here k is in the reciprocal axes of the conventional cell. Valleys with a barrier of under 15 meV between them count as one. Where the coupling parts the spins, a valley that is named for a point may lie beside it. Where two bands cross, the interpolation can make the crossing look like a valley.", "The sums count the calculated bands' states within 1.2 eV of the band edges, with BoltzTraP2's limit on the Fermi function's argument (fd._FD_XMAX) set to 60. For the second set, our script finds the mean squared velocity at each energy in bins of 0.005 meV, on up to eight randomly shifted k-meshes.", "BoltzTraP2 interpolated the bands from 393 k-points that symmetry leaves distinct, and misses further points near the edges by about 1 meV. The crystal's lattice planes lie up to 8.2 Å apart, so each k-point near a band edge was put on a line of 12 across the zone, at right angles to those planes. As a check, the sums were repeated with lines of half as many, and with a Fourier series that is smoother from one line to the next, each time with other random shifts. That changes the given tables of Seebeck coefficients and conductivities by 1% or less, with a coefficient's size taken as at least 86 μV/K and at most 500.", "The undoped crystal's own electrons and holes change the coefficient by 10 μV/K or more up to 10¹⁸ per cm³ at 900 K, and the second set's often at heavier doping and lower temperature too. Those values hang on the gap, and on giving electrons and holes the same relaxation time.", "The undoped values hang on the gap, and the coefficient above all on the assumption that electrons and holes have the same relaxation time. At 600 K they hold only for a perfect crystal, since a real one's defects can outnumber so few carriers. At 300 K so few carriers cross the gap that they aren't given.", "The values without an axis are for grains of all orientations side by side. It can conduct under 5% as well along b as it does at best, so the coefficient there is of little use, and a few carriers of the other sign can set it.", "The remaining notes are on the crystal's structure and ground state.", "The crystal lies 62 meV per atom above another structure of this formula, one from OQMD in space group Cmc2_1 too but with its atoms arranged differently.", "At its size, the gap in r²SCAN is typically 20 to 40% too narrow, by our tests, and can be under half the real one."]}, "run_times": {"this_property": ["r²SCAN+SOC single point with band energies, 4 runs (10 atoms, 80 k-points): from 17 s (bands at 40 k-points) to 63 s (bands at 111 k-points) on 16 vCPUs, summing to 2.1 min.", "Gaussian-process model of a hybrid's correction to the bands, 3 runs: 2 s each on 4 vCPUs (AMD EPYC), summing to 6 s.", "HSE06+SOC single point with band energies, 2 runs (10 atoms, 36 k-points, light settings): 4.0 min (bands at 12 k-points) and 4.6 min (bands at 18 k-points) on 16 vCPUs (Intel Xeon).", "r²SCAN+SOC single point with band energies, 2 runs (10 atoms, 80 k-points): 3.4 min (bands at 89 k-points) and 3.7 min (bands at 90 k-points) on 16 vCPUs (Intel Xeon).", "BoltzTraP2, band interpolation and Boltzmann transport, 3 runs (10 atoms, 14 bands): from 14 s (393 irreducible k-points) to 17 s (297 irreducible k-points) on 4 vCPUs (AMD EPYC), summing to 46 s.", "BoltzTraP2, band interpolation and search for valleys (10 atoms, 14 bands, 220 irreducible k-points): 3 s on 4 vCPUs (AMD EPYC).", "Together these used 4.8 vCPU-hours."]}}